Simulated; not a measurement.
{"formula": "CaCuCo2F8", "space_group": "Cmmm", "property": "band gap", "method": {"name": "HSE06, without phonons or spin–orbit coupling", "program": "dft", "known_error": "In our tests on 44 magnetic insulators of 3d metals, HSE06 missed the measured gap, mostly an edge of absorption, by 0.7 eV on average, and was usually too wide."}, "notes": ["Whether the gap is direct is judged in the zone of the magnetic cell, which is twice as large as the crystal's primitive cell and folds its bands.", "Excitations within a partly filled d shell can absorb light far below this gap.", "The remaining notes are on the crystal's structure and ground state.", "r²SCAN+U can choose the wrong magnetic order, or give one to a crystal that really has none."], "structure": {"cell": {"a": 6.746, "b": 7.016, "c": 6.429}, "sites": [["Ca", "2a", 0, 0, 0], ["Cu", "2d", 0, 0, 0.5], ["Co", "4l", 0, 0.5, 0.2607], ["F", "4i", 0, 0.3211, 0], ["F", "4j", 0, 0.3132, 0.5], ["F", "8o", 0.1975, 0, 0.2778]], "relaxed_in": "r²SCAN+U (U = 2.3 eV on Co)", "starting_structure": "a calculated one from the Alexandria database"}, "values": {"band_gap_eV": 3.32, "gap_type": "indirect, but nearly direct", "least_direct_gap_eV": 3.33, "sizes_of_the_largest_moments_within_atomic_spheres_μB": {"Co": 2.65, "Cu": 0.84}}, "ground_state": {"method": "r²SCAN+U", "program": "dft", "energy_above_hull_meV_per_atom": 60, "band_gap_eV": 1.04, "magnetic_order": "antiferromagnetic"}, "run_times": {"this_property": ["HSE06 single point with band energies (24 atoms, 3×3×3 k-mesh, bands at 6 k-points, spin-polarised): 66 s on 16 vCPUs (AMD EPYC)."]}}